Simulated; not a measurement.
{"formula": "YRu2RhB", "space_group": "P4/mmm", "property": "electric field gradients and quadrupole couplings", "method": {"name": "r²SCAN", "program": "dft", "known_error": "In our tests on 74 crystals, 83 quadrupole couplings of various elements lay typically 10% from the measured ones, and within 25% four times in five, though small ones can be far off."}, "notes": ["The gradients are for atoms at rest. Vzz is the tensor's principal value of largest size. A coupling is the size of eQVzz/h, for the isotope's tabulated quadrupole moment Q (Stone, IAEA, INDC(NDS)-0833, 2021)."], "caution": "Some of these results are doubtful; see the notes after them.", "structure": {"cell": {"a": 4.184, "c": 4.16}, "sites": [["Y", "1a", 0, 0, 0], ["Ru", "2e", 0, 0.5, 0.5], ["Rh", "1c", 0.5, 0.5, 0], ["B", "1d", 0.5, 0.5, 0.5]], "relaxed_in": "r²SCAN", "starting_structure": "a calculated one from the Alexandria database"}, "values": {"sites": {"Y": {"Vzz_1e21_V_per_m2": -0.18, "asymmetry": 0.0}, "Ru": {"Vzz_1e21_V_per_m2": -10.2, "asymmetry": 0.29, "isotope": "101Ru", "quadrupole_coupling_size_MHz": 113, "highest_NQR_line_MHz": 33.4}, "Rh": {"Vzz_1e21_V_per_m2": -5.61, "asymmetry": 0.0}, "B": {"Vzz_1e21_V_per_m2": 0.17, "asymmetry": 0.0, "Vzz_axis": "along c (towards a neighbouring Rh)", "isotope": "11B", "quadrupole_coupling_size_MHz": 0.168, "highest_NQR_line_MHz": 0.084}}}, "ground_state": {"method": "r²SCAN", "program": "dft", "energy_above_hull_meV_per_atom": 73, "magnetic_order": "none"}, "notes_on_the_results": {"notes": ["By Löwdin's projections, B's p orbital along the axis of Vzz holds 0.88 electrons, and the two across it 0.88 each on average. These counts move charge from anions to cations, so they compare only between sites with like neighbours, and to about 0.03 electron. In our tests an imbalance of under 0.2 electron followed the gradient poorly.", "At Y, Ru and Rh, a coarser mesh of k-points may change the gradient by up to a quarter, or by 0.04 × 10²¹ V/m² where it is small."]}, "run_times": {"this_property": ["r²SCAN single point with electric field gradients, 2 runs (5 atoms): 15 s (5,200 k-points) and 21 s (2,420 k-points) on 4 vCPUs.", "r²SCAN single point (5 atoms, 1,152 k-points): 17 s on 4 vCPUs (Intel Xeon).", "Together these used 3.5 vCPU-minutes."]}}